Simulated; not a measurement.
{"formula": "C24H20CdN10O6", "space_group": "P-1", "property": "orbital make-up of the electronic states", "method": {"name": "r²SCAN+rVV10, with Löwdin's projections of the states", "program": "our DFT code", "known_error": "In our tests on 61 crystals, our DFT code and VASP agreed within 0.05 eV on a centre and 1 point on a share nine times in ten, but another choice of orbitals often changes a share by 10 to 60% of itself, and typically moves a centre by 0.1 eV, or by 0.3 for an early metal's d and 0.7 for a metal's p."}, "notes": ["Our DFT code projects the states on free atoms' orbitals, made orthogonal by Löwdin's method, and our own script averages over energy, so counts and shares are approximate.", "A shell's centre is the mean energy of the middle 80% of its filled states, over all its element's atoms, and its marks are the means around their 10% and 90% points. Its count includes its share of the bonds, so a formally empty shell has one too.", "What a shell has below the lowest energy that is counted, as in the 2s bands of N, O and F, is left out, so its count can be short.", "In our tests against measurement (in arXiv:1505.05245 and arXiv:2007.11150), r²SCAN put the d states of Zn and Cd 1.6 to 3.2 eV too high.", "Energies are from the valence-band top, and states are counted down to −12 eV, or −17 for Cd 4d. A shell may have gaps between its marks, so its centre is a mean and needn't be a level. Weight in a distant band can pull a mark far out, and the centre too.", "The shares of the highest filled and the lowest empty state are means over any states that are degenerate with them. Those within 0.3 eV can differ, since a flatter band nearby can outweigh that state.", "The rest of the states lies in shells that aren't named, such as most elements' outer s, or in no orbital, as between the atoms. Most metals' empty p shells aren't projected on, so their neighbours' counts and shares take in part of that weight.", "The remaining notes are on the crystal's structure and ground state.", "In a crystal of molecules, the gap in r²SCAN+rVV10 was typically 35 to 45% narrower than by G₀W₀ in our tests."], "caution": "The crystal's structure or ground state is in some doubt; see the notes after the results.", "structure": {"cell": {"a": 7.708, "b": 8.693, "c": 9.647, "alpha": 70.61, "beta": 80.14, "gamma": 77.19}, "sites": [["Cd", "1a", 0, 0, 0], ["C", "2i", 0.1, 0.6736, 0.4401], ["C", "2i", 0.1221, 0.5883, 0.2296], ["C", "2i", 0.2223, 0.5363, 0.503], ["C", "2i", 0.2456, 0.4513, 0.2886], ["C", "2i", 0.3027, 0.4225, 0.4267], ["C", "2i", 0.2973, 0.9174, 0.5604], ["C", "2i", 0.3362, 0.408, 0.9378], ["C", "2i", 0.399, 0.9164, 0.3164], ["C", "2i", 0.4276, 0.8104, -0.0019], ["C", "2i", 0.442, 0.2809, 0.4848], ["C", "2i", 0.4344, 0.7899, 0.6114], ["C", "2i", 0.4633, 0.2122, 0.6356], ["O", "2i", 0.019, 0.1992, 0.1054], ["O", "2i", 0.0594, 0.1664, 0.756], ["O", "2i", 0.1485, 0.0992, 0.3671], ["N", "2i", 0.0544, 0.7006, 0.3031], ["N", "2i", 0.2447, 0.5258, 0.8696], ["N", "2i", 0.2955, 0.9065, 0.0044], ["N", "2i", 0.2794, 0.9793, 0.4135], ["N", "2i", 0.4221, 0.2787, 0.0273], ["H", "2i", 0.0323, 0.7663, 0.4929], ["H", "2i", 0.079, 0.1556, 0.1969], ["H", "2i", 0.0798, 0.7138, 0.8782], ["H", "2i", 0.0689, 0.6144, 0.1259], ["H", "2i", 0.1973, 0.976, 0.6295], ["H", "2i", 0.2551, 0.5221, 0.612], ["H", "2i", 0.2929, 0.3633, 0.2275], ["H", "2i", 0.3688, 0.2544, 0.7179], ["H", "2i", 0.3752, 0.9749, 0.202], ["H", "2i", 0.4398, 0.7419, 0.7296]], "relaxed_in": "r²SCAN+rVV10", "starting_structure": "a measured one from the Crystallography Open Database"}, "values": {"filled_shells": {"Cd 4d": {"electrons_per_atom": 9.9, "centre_eV": -6.85, "lower_mark_eV": -8.0, "upper_mark_eV": -4.7}, "C 2p": {"electrons_per_atom": 2.5, "centre_eV": -5.28, "lower_mark_eV": -9.1, "upper_mark_eV": -1.8}, "O 2p": {"electrons_per_atom": 4.7, "centre_eV": -3.58, "lower_mark_eV": -8.1, "upper_mark_eV": -0.9}, "N 2p": {"electrons_per_atom": 3.0, "centre_eV": -4.6, "lower_mark_eV": -8.2, "upper_mark_eV": -1.1}, "H 1s": {"electrons_per_atom": 0.6, "centre_eV": -6.63, "lower_mark_eV": -9.5, "upper_mark_eV": -4.3}}, "shares_within_0.3_eV_of_the_valence_band_top_percent": {"O 2p": 48, "C 2p": 38, "N 2p": 11, "the rest": 2}, "shares_within_0.3_eV_of_the_conduction_band_bottom_percent": {"C 2p": 57, "N 2p": 25, "O 2p": 14, "the rest": 4}, "shares_of_the_highest_filled_state_percent": {"O 2p": 47, "C 2p": 38, "N 2p": 12, "Cd 4d": 1, "the rest": 2}, "shares_of_the_lowest_empty_state_percent": {"C 2p": 54, "N 2p": 27, "O 2p": 15, "the rest": 3}}, "ground_state": {"method": "r²SCAN+rVV10", "program": "our DFT code", "energy_above_hull_meV_per_atom": 342, "magnetic_order": "none"}, "notes_on_the_results": {"notes": ["The remaining notes are on the crystal's structure and ground state.", "Its volume ends 6% smaller and its cell's a ends 6% shorter than in the measured structure from which it began. The calculation leaves out thermal and zero-point expansion."]}, "run_times": {"this_property": ["Our DFT code, r²SCAN+rVV10 single point with density of states (61 atoms, 36 k-points, 336-point k-mesh for the density of states): 2.3 min on 16 vCPUs (AMD EPYC)."]}}